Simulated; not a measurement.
{"formula": "LaMg2AuGe", "space_group": "I4mm", "property": "orbital make-up of the electronic states", "method": {"name": "r²SCAN, with Löwdin's projections of the states", "program": "our DFT code", "known_error": "In our tests on 61 crystals, our DFT code and VASP agreed within 0.05 eV on a centre and 1 point on a share nine times in ten, but another choice of orbitals often changes a share by 10 to 60% of itself, and typically moves a centre by 0.1 eV, or by 0.3 for an early metal's d and 0.7 for a metal's p."}, "notes": ["Our DFT code projects the states on free atoms' orbitals, made orthogonal by Löwdin's method, and our own script averages over energy, so counts and shares are approximate.", "A shell's centre is the mean energy of the middle 80% of its filled states, over all its element's atoms, and its marks are the means around their 10% and 90% points. Its count includes its share of the bonds, so a formally empty shell has one too.", "Energies are from the Fermi level, and states are counted down to −12 eV, or −17 for La 5d, Ge 4s and Ge 4p. A shell may have gaps between its marks, so its centre is a mean and needn't be a level. Weight in a distant band can pull a mark far out, and the centre too.", "Densities of states are of both spins, and are converged to about 5%, except beside narrow peaks and in dips. Those at the Fermi level are averaged over about 0.1 eV, so beside a steep edge they take in its tail.", "The d shell of La is wide enough to take in part of the neighbours' states, so its weight in the filled states and at the Fermi level can be too high.", "The f shell of La is empty in the free atom, so its count is mixed in from other states, and its weight in the filled states and at the Fermi level depends much on the projection.", "These states are calculated without spin–orbit coupling, which would split Au 5d."], "caution": "Some of these results are doubtful; see the notes after them.", "values": {"filled_shells": {"La 5d": {"electrons_per_atom": 2.2, "centre_eV": -2.2, "lower_mark_eV": -6.6, "upper_mark_eV": -0.3}, "La 4f": {"electrons_per_atom": 0.2, "centre_eV": -1.61, "lower_mark_eV": -4.9, "upper_mark_eV": -0.3}, "Au 5d": {"electrons_per_atom": 9.7, "centre_eV": -5.07, "lower_mark_eV": -5.5, "upper_mark_eV": -4.5}, "Ge 4s": {"electrons_per_atom": 1.5, "centre_eV": -8.45, "lower_mark_eV": -9.2, "upper_mark_eV": -4.1}, "Ge 4p": {"electrons_per_atom": 3.7, "centre_eV": -2.21, "lower_mark_eV": -4.9, "upper_mark_eV": -0.8}}, "states_at_the_fermi_level_per_eV_per_atom": 0.3, "mean_states_per_eV_per_atom_in_ranges_from_the_fermi_level": {"−1.5 to 0 eV": 0.49, "−0.3 to 0 eV": 0.34, "0 to 0.3 eV": 0.34, "0 to 1.5 eV": 0.49}, "shares_at_the_fermi_level_percent": {"La 5d": 43, "Ge 4p": 9, "La 4f": 3, "Au 5d": 3, "Ge 4s": 1, "the rest": 41}, "states_at_the_fermi_level_per_eV_per_atom_of_its_element": {"La 5d": 0.65, "La 4f": 0.048, "Au 5d": 0.042, "Ge 4s": 0.019, "Ge 4p": 0.13}}, "structure": {"cell": {"a": 4.348, "c": 11.997}, "sites": [["La", "2a", 0, 0, 0], ["Mg", "4b", 0, 0.5, 0.237], ["Au", "2a", 0, 0, 0.3708], ["Ge", "2a", 0, 0, 0.5875]], "relaxed_in": "r²SCAN", "starting_structure": "a calculated one from the Open Quantum Materials Database"}, "ground_state": {"method": "r²SCAN", "program": "our DFT code", "energy_above_hull_meV_per_atom": 0, "magnetic_order": "none"}, "notes_on_the_results": {"notes": ["Within 1.5 eV of the Fermi level the density of states, per eV and atom and averaged over about 0.1 eV, is highest (0.82) at the upper end of that range. Within 1.5 eV of the Fermi level it is lowest (0.30) at +0.50 eV.", "The rest of the states lies in shells that aren't named, such as most elements' outer s, or in no orbital, as between the atoms. At the Fermi level it is so large that the named shells are a poor description. Most metals' empty p shells aren't projected on, so their neighbours' counts and shares take in part of that weight."]}, "run_times": {"this_property": ["Our DFT code, r²SCAN single point with density of states (5 atoms, 9×9×9 k-mesh, 16×16×16 k-mesh for the density of states): 72 s on 4 vCPUs (AMD EPYC)."]}}